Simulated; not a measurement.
{"formula": "YPS4", "space_group": "P2_1/c", "property": "relaxed structure and formation energy", "method": {"name": "r²SCAN+rVV10", "program": "dft", "known_error": "On layered crystals in our tests, it missed measured formation enthalpies by 0.08 eV per atom and volumes by 1.9% on average. Its competing phases and elements may have used any of our builds. Put on one zero, their energies agreed within 0.13 meV per atom in nine of ten, but about one magnetic run in fifty ended in another state."}, "notes": ["A learned potential took the relaxation's first steps, and DFT finished it. No distortion of lower symmetry was looked for, except any that an order of spins or orbitals brings, so the crystal may be unstable against one.", "The hull is built from a list of measured and predicted phases of these elements, in the same method. Most of those were relaxed by a learned potential and then loosely by DFT, which in a few left the potential's cell as it was.", "In our tests the cohesive energies of 22 transition metals missed by 0.4 eV per atom on average, and a compound carries its elements' errors in proportion.", "A label such as S1 counts that element's sites, in the structure's order.", "The gap in r²SCAN+rVV10 is typically 20 to 30% too narrow, by our tests."], "values": {"formation_energy_eV_per_atom": -1.224, "energy_above_hull_meV_per_atom": 11, "cohesive_energy_eV_per_atom": 4.59, "band_gap_eV": 2.45, "gap_is_direct": true, "least_direct_gap_eV": 2.45, "density_g_per_cm3": 2.9, "volume_Å3_per_atom": 23.69, "magnetic_order": "none", "dimensions_of_bonding": 2, "is_polar": false, "nearest_neighbours_Å": {"P–S": 2.0, "Y–S": 2.73}, "neighbours": {"Y": "7 S at 2.73 to 2.90 Å", "P": "4 S at 2.00 to 2.07 Å", "S1": "1 P at 2.07 Å and 2 Y at 2.81 and 2.90 Å", "S2": "1 P at 2.06 Å and 2 Y at 2.82 and 2.83 Å", "S3": "1 P at 2.05 Å and 2 Y at 2.81 and 2.83 Å", "S4": "1 P at 2.00 Å and 1 Y at 2.73 Å"}, "lowest_mixture_of_other_formulas": [{"formula": "P4S10", "space_group": "P-1", "share_of_atoms": 0.583, "formation_energy_eV_per_atom": -0.209, "structure_is_from": "the Materials Project"}, {"formula": "Y2S3", "space_group": "Pnma", "share_of_atoms": 0.417, "formation_energy_eV_per_atom": -2.427, "structure_is_from": "the Materials Project"}], "energy_above_that_mixture_meV_per_atom": -91}, "measured": ["Measured on YPS4 (I41/acd): volume 22.47 Å³/atom (diffraction)."], "structure": {"cell": {"a": 8.265, "b": 6.468, "c": 12.674, "beta": 122.96}, "sites": [["Y", "4e", 0.063, 0.1798, 0.1662], ["P", "4e", 0.205, 0.2274, 0.4668], ["S", "4e", 0.0811, 0.7388, 0.5903], ["S", "4e", 0.2391, 0.5425, 0.8949], ["S", "4e", 0.2568, 0.0507, 0.8727], ["S", "4e", 0.3775, 0.2474, 0.6541]], "relaxed_in": "r²SCAN+rVV10", "before_relaxation": {"source": "a calculated one from the Open Quantum Materials Database", "space_group": "P2_1/c", "cell": {"a": 8.485, "b": 6.521, "c": 12.749, "beta": 122.08}, "sites": [["Y", "4e", 0.0597, 0.1795, 0.1654], ["P", "4e", 0.1975, 0.2275, 0.4641], ["S", "4e", 0.0794, 0.7355, 0.59], ["S", "4e", 0.231, 0.5416, 0.8917], ["S", "4e", 0.2508, 0.0519, 0.8708], ["S", "4e", 0.3637, 0.2456, 0.6494]]}}, "notes_on_the_results": {"notes": ["Through its 7 S, Y shares edges with 3 Y and 3 P, and a corner with 1 P. Through its 4 S, P shares edges with 3 Y, and a corner with 1 Y.", "The strongest bonds, judged by their lengths, form layers, and the shortest contact between those is S–S at 3.59 Å.", "The formation energy is relative to hcp Y (ferromagnetic in r²SCAN+rVV10, unlike the real metal; the moments lower that metal by about 40 meV per Y atom), black P (measured enthalpies usually start from red P or else from white P, which lies higher) and orthorhombic S₈.", "The crystal lies 11 meV per atom above another structure of this formula, a measured one (COD 1536859) in space group I4_1/acd. That structure has a formation energy of −1.235 eV per atom and 22.5 Å³ per atom, and is listed with 48 atoms in its primitive cell. On its own mesh of k-points, that structure's gap is 2.6 eV in r²SCAN+rVV10.", "The Y₂S₃ in the mixture lies 10 meV per atom below a measured form, which is in space group P2_1/m (COD 4030479).", "No moments survive from a start with parallel spins.", "The band gap is direct, at Γ."]}, "run_times": {"relaxation_and_ground_state": ["The learned potential PET-MAD, first guess at the structure, which DFT may not use (24 atoms): 16 s on 4 vCPUs (AMD EPYC).", "r²SCAN+rVV10 single point (24 atoms, 18 k-points, spin-polarised): 9 s on 16 vCPUs (AMD EPYC).", "r²SCAN+rVV10 relaxation, 2 runs (24 atoms): 13 s (72 k-points, 2 steps) and 15 s (18 k-points, 9 steps) on 16 vCPUs (AMD EPYC).", "r²SCAN+rVV10 single point with band energies, 2 runs (24 atoms, 18 k-points): 7 s (bands at 11 k-points) and 16 s (bands at 53 k-points) on 16 vCPUs (AMD EPYC).", "Together these used 17 vCPU-minutes."]}}